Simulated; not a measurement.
{"formula": "Li3ZrCl7", "space_group": "Cm", "property": "effective masses", "method": {"name": "r²SCAN+rVV10 without spin–orbit coupling or phonons, as the bare bands' conductivity masses, averaged over each edge's carriers at 300 K", "program": "The DFT code and BoltzTraP2 26.3.1"}, "notes": ["A carrier's mass is the harmonic mean over directions.", "The distance to the next band is the least at one k-point, among the states within 0.1 eV of the edge.", "A density-of-states mass gives the effective density of states at 300 K, and can lie under the conductivity mass where a band isn't parabolic.", "Values are capped at 50 mₑ. A heavier mass is only rough, and the interpolation's noise can make it far too light.", "The remaining notes are on the crystal's structure and ground state.", "The gap of a halide in r²SCAN+rVV10 is typically 25 to 35% too narrow, by our tests."], "caution": "Some of these results are doubtful; see the notes after them.", "values": {"electron_mass_mₑ": 6.7, "electron_masses_by_direction_mₑ": {"at 5° from [10−1]": 5.7, "at 31° from the normal to the ab plane": 6.5, "along b": 8.3}, "electron_density_of_states_mass_mₑ": 5.1, "effective_density_of_conduction_states_at_300_K_per_cm3": 2.9e+20, "conduction_bottom_at": "Γ", "distance_to_the_next_conduction_band_eV": 0.0, "hole_mass_mₑ": 4.0, "hole_masses_by_direction_mₑ": {"along a": 1.7, "along b": 6.7, "normal to the ab plane": "over 50"}, "hole_density_of_states_mass_mₑ": 7.8, "effective_density_of_valence_states_at_300_K_per_cm3": 5.5e+20, "valence_top_at": "Γ", "distance_to_the_next_valence_band_eV": 0.18}, "structure": {"cell": {"a": 12.584, "b": 7.516, "c": 6.292, "beta": 93.14}, "sites": [["Li", "2a", 0, 0, 0], ["Li", "4b", 0.0859, 0.2455, 0.4812], ["Zr", "2a", 0.6787, 0, 0.0813], ["Cl", "2a", -0.0004, 0, 0.3614], ["Cl", "2a", 0.5153, 0, 0.3012], ["Cl", "2a", 0.8203, 0, 0.8365], ["Cl", "4b", 0.078, 0.2663, 0.8528], ["Cl", "4b", 0.2499, 0.2633, 0.3065]], "relaxed_in": "r²SCAN+rVV10", "starting_structure": "a calculated one from the Alexandria database"}, "ground_state": {"method": "r²SCAN+rVV10", "program": "dft", "energy_above_hull_meV_per_atom": 65, "magnetic_order": "none"}, "notes_on_the_results": {"notes": ["Holes, whose edge lies at Γ: 1.68 mₑ along a, 6.71 along b and 170 normal to the ab plane, with a harmonic mean of 4.01. Their density-of-states mass, with all bands and valleys, is 7.83 mₑ. At the edge's own wavevector, the next band lies 0.25 eV lower. Among the states within 0.1 eV of the edge, that vertical distance falls to about 0.18 eV."], "on_the_method": {"known_error": "We have no test on bands as narrow as its electrons' and holes', whose masses depend strongly on the functional, and whose real carriers often hop as small polarons."}}, "run_times": {"this_property": ["r²SCAN+rVV10 single point with band energies, 5 runs (11 atoms, 30 k-points): from 5 s (bands at 57 k-points) to 36 s (bands at 320 k-points) on 16 vCPUs (Intel Xeon), summing to 1.9 min.", "BoltzTraP2, band interpolation and Boltzmann transport (11 atoms, 6 bands, 550 irreducible k-points): 7 s on 4 vCPUs (AMD EPYC).", "Together these used 30 vCPU-minutes."]}}